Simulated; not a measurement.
{"formula": "Co2CrSi", "space_group": "Fm-3m", "property": "plasma frequency and Fermi velocity", "method": {"name": "r²SCAN", "program": "The DFT code and BoltzTraP2 26.3.1", "known_error": "In our tests on 28 metals, its plasma frequencies missed the measured ones by 13% in the median and were mostly too high, most of all in the magnets Fe and FeSn, at 1.7 and 2.6 times the measured."}, "notes": ["BoltzTraP2 interpolated the bands from 969 irreducible k-points. The sums over the Fermi surface are at 300 K, without spin–orbit coupling. The plasma frequency is Drude's, unscreened. All electrons are taken to have one mean free path λ, which isn't calculated. Correlations that make electrons heavier are left out.", "These are the figures of the magnetic order that is given, and can change much with that order.", "The remaining notes are on the crystal's structure and ground state.", "r²SCAN can give a metal moments that are too large, or that the real one lacks, and can choose the wrong order."], "values": {"plasma_frequency_eV": 3.04, "rms_fermi_velocity_1e5_m_per_s": 2.65, "resistivity_times_mean_free_path_1e-16_ohm_m2": 16.0, "spin_polarisation_of_current_percent": 100}, "structure": {"cell": {"a": 5.589}, "sites": [["Co", "8c", 0.25, 0.25, 0.25], ["Cr", "4a", 0, 0, 0], ["Si", "4b", 0.5, 0.5, 0.5]], "relaxed_in": "r²SCAN", "starting_structure": "a calculated one from the Open Quantum Materials Database"}, "ground_state": {"method": "r²SCAN", "program": "dft", "energy_above_hull_meV_per_atom": 0, "magnetic_order": "ferromagnetic"}, "notes_on_the_results": {"notes": ["The mean plasma frequency is 3.04 eV for the majority spin and 0.00 eV for the minority spin, which add in squares. In these sums the two spins have 0.55 and 0.00 states per eV and atom. With one relaxation time, the current's spin polarisation is 100%, in favour of the majority spin."]}, "run_times": {"this_property": ["r²SCAN single point with band energies, 6 runs (4 atoms, 17×17×17 k-mesh, spin-polarised): from 13 s (bands at 165 k-points) to 24 s (bands at 320 k-points) on 4 vCPUs, summing to 1.9 min.", "r²SCAN single point with band energies (4 atoms, 17×17×17 k-mesh, bands at 969 k-points, spin-polarised): 10 s on 16 vCPUs (AMD EPYC).", "BoltzTraP2, band interpolation and Boltzmann transport, 4 runs (4 atoms, 8 bands): from 8 s (72 irreducible k-points) to 24 s (969 irreducible k-points) on 4 vCPUs (AMD EPYC), summing to 54 s.", "Together these used 14 vCPU-minutes."]}}